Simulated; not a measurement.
{"formula": "SrCa2CrF8", "space_group": "Pmmm", "property": "electric field gradients and quadrupole couplings", "method": {"name": "r²SCAN+U (U = 1 eV on Cr)", "program": "dft", "known_error": "In our tests on 74 crystals, none a known magnet or with a U, 83 quadrupole couplings lay typically 10% from the measured ones, but small ones can be far off, and in four salts with nearly degenerate d orbitals Fe's Mössbauer splittings were mostly 1.6 to 3 times too large."}, "notes": ["The gradients are for atoms at rest. Vzz is the tensor's principal value of largest size. A coupling is the size of eQVzz/h, for the isotope's tabulated quadrupole moment Q (Stone, IAEA, INDC(NDS)-0833, 2021). A site's number counts its element's sites in the structure's order.", "The gradients are those of the magnetic state, whose order, uneven filling of the orbitals or slight distortion can give a site a gradient or an asymmetry that the structure's symmetry forbids. Where it makes a site's atoms differ, the largest is given. An NQR line leaves out the hyperfine field of that order, which would split it.", "The remaining notes are on the crystal's structure and ground state.", "In our tests on five chlorides and bromides, the gap in r²SCAN with a U was up to 1.5 eV too narrow. We have tested no fluoride, whose gap may be several eV too narrow.", "r²SCAN+U can choose the wrong magnetic order, or give one to a crystal that really has none."], "caution": "The crystal's structure or ground state is in some doubt; see the notes after the results.", "values": {"sites": {"Sr": {"Vzz_1e21_V_per_m2": 1.71, "asymmetry": 0.65, "isotope": "87Sr", "quadrupole_coupling_size_MHz": 12.6, "highest_NQR_line_MHz": 2.02}, "Ca": {"Vzz_1e21_V_per_m2": 2.5, "asymmetry": 0.78, "Vzz_axis": "along a", "isotope": "43Ca", "quadrupole_coupling_size_MHz": 2.46, "highest_NQR_line_MHz": 0.494}, "Cr": {"Vzz_1e21_V_per_m2": -11.4, "asymmetry": 0.14, "isotope": "53Cr", "quadrupole_coupling_size_MHz": 41.3, "highest_NQR_line_MHz": 20.7}, "F1": {"Vzz_1e21_V_per_m2": -1.04, "asymmetry": 0.58}, "F2": {"Vzz_1e21_V_per_m2": 0.65, "asymmetry": 0.6}, "F3": {"Vzz_1e21_V_per_m2": 4.18, "asymmetry": 0.18}}}, "structure": {"cell": {"a": 4.042, "b": 5.463, "c": 7.432}, "sites": [["Sr", "1a", 0, 0, 0], ["Ca", "2t", 0.5, 0.5, 0.2647], ["Cr", "1c", 0, 0, 0.5], ["F", "2o", 0.5, 0.2603, 0], ["F", "2p", 0.5, 0.2459, 0.5], ["F", "4u", 0, 0.2484, 0.2781]], "relaxed_in": "r²SCAN+U (U = 1 eV on Cr)", "starting_structure": "a calculated one from the Alexandria database"}, "ground_state": {"method": "r²SCAN+U", "program": "dft", "energy_above_hull_meV_per_atom": 79, "magnetic_order": "antiferromagnetic"}, "notes_on_the_results": {"notes": ["The remaining notes are on the crystal's structure and ground state.", "The electrons with a U may settle in several states, and this is the lowest that a search found in this cell."]}, "run_times": {"this_property": ["r²SCAN+U single point with electric field gradients (24 atoms, 128 k-points, spin-polarised): 16 s on 16 vCPUs (AMD EPYC)."]}}